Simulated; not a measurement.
{"formula": "Mn2As2O7", "space_group": "C2/m", "property": "infrared spectrum", "method": {"name": "r²SCAN+U (U = 1.7 eV on Mn), from the harmonic vibrations at Γ and the Born charges, with those charges from Berry phases, and with the electronic permittivity in HSE06", "program": "dft", "known_error": "In our tests of r²SCAN on 200 measured infrared and Raman lines of 41 crystals, half of the frequencies were within 1.6% and nine in ten within 7%, soft ones worst, but no intensity was compared with a measurement; none of those tests was on a magnet."}, "notes": ["In our tests HSE06's electronic permittivity was 5% below the measured one in MnO, and 7 to 25% below PBEsol+U's in four oxides.", "By symmetry, the optical modes are 8Ag + 7Bg, seen in Raman spectra alone; and 6Au + 9Bu, seen in infrared spectra alone.", "Only a few kinds of bond are examined in naming a mode's motion, so it may also stretch others.", "The lines are at their harmonic, transverse frequencies, and a negative one is imaginary. Stability away from Γ wasn't calculated. Intensities are areas, averaged over directions and for a mole of the formula as it's written. A relative one has the largest as 100, and is null where symmetry forbids the line. Brackets give the direction of the field that is absorbed. Only the main shares of the kinetic energy are given.", "The remaining notes are on the crystal's structure and ground state.", "In our tests on oxides of divalent Mn or Ni, the gap in r²SCAN with a U was mostly too narrow, by up to 1.8 eV.", "r²SCAN+U can choose the wrong magnetic order, or give one to a crystal that really has none."], "caution": "Some of these results are doubtful; see the notes after them.", "values": {"infrared_active_lines": 15, "strongest_line_cm-1": null, "as_calculated_for_the_unstable_structure": {"strongest_line_cm-1": 823, "its_intensity_km_per_mol": 1440, "total_intensity_km_per_mol": 7143, "highest_polar_longitudinal_frequency_cm-1": 1026, "lines": [{"frequency_cm-1": -64, "symmetry": "Au (∥ b)", "relative_intensity": 3, "raman_active": false, "kinetic_energy": "O 92%", "motion": "bends As₂O₇ groups"}, {"frequency_cm-1": -41, "symmetry": "Bu (⊥ b)", "relative_intensity": 5, "raman_active": false, "kinetic_energy": "O 93%", "motion": "bends As₂O₇ groups"}, {"frequency_cm-1": 128, "symmetry": "Bg", "relative_intensity": null, "raman_active": true, "kinetic_energy": "Mn 56%, As 24%, O 21%"}, {"frequency_cm-1": 136, "symmetry": "Bg", "relative_intensity": null, "raman_active": true, "kinetic_energy": "Mn 58%, O 23%, As 19%"}, {"frequency_cm-1": 157, "symmetry": "Ag", "relative_intensity": null, "raman_active": true, "kinetic_energy": "Mn 49%, As 31%, O 20%"}, {"frequency_cm-1": 158, "symmetry": "Bu (⊥ b)", "relative_intensity": 16, "raman_active": false, "kinetic_energy": "Mn 67%, As 20%", "motion": "stretches Mn–O"}, {"frequency_cm-1": 175, "symmetry": "Au (∥ b)", "relative_intensity": 6, "raman_active": false, "kinetic_energy": "O 86%", "motion": "bends As₂O₇ groups"}, {"frequency_cm-1": 176, "symmetry": "Bg", "relative_intensity": null, "raman_active": true, "kinetic_energy": "Mn 54%, O 45%"}, {"frequency_cm-1": 206, "symmetry": "Bu (⊥ b)", "relative_intensity": 37, "raman_active": false, "kinetic_energy": "Mn 46%, O 36%, As 18%"}, {"frequency_cm-1": 248, "symmetry": "Ag", "relative_intensity": null, "raman_active": true, "kinetic_energy": "Mn 40%, O 36%, As 24%"}, {"frequency_cm-1": 263, "symmetry": "Au (∥ b)", "relative_intensity": 9, "raman_active": false, "kinetic_energy": "Mn 48%, O 28%, As 24%", "motion": "stretches Mn–O"}, {"frequency_cm-1": 286, "symmetry": "Bu (⊥ b)", "relative_intensity": 42, "raman_active": false, "kinetic_energy": "O 86%", "motion": "bends As₂O₇ groups"}, {"frequency_cm-1": 292, "symmetry": "Bg", "relative_intensity": null, "raman_active": true, "kinetic_energy": "O 61%, As 20%, Mn 19%", "motion": "stretches Mn–O"}, {"frequency_cm-1": 307, "symmetry": "Ag", "relative_intensity": null, "raman_active": true, "kinetic_energy": "As 51%, O 42%"}, {"frequency_cm-1": 321, "symmetry": "Ag", "relative_intensity": null, "raman_active": true, "kinetic_energy": "O 90%", "motion": "bends As₂O₇ groups"}, {"frequency_cm-1": 323, "symmetry": "Bu (⊥ b)", "relative_intensity": 8, "raman_active": false, "kinetic_energy": "O 53%, As 34%", "motion": "bends As₂O₇ groups"}, {"frequency_cm-1": 346, "symmetry": "Bg", "relative_intensity": null, "raman_active": true, "kinetic_energy": "O 83%", "motion": "bends As₂O₇ groups"}, {"frequency_cm-1": 360, "symmetry": "Ag", "relative_intensity": null, "raman_active": true, "kinetic_energy": "O 72%, As 24%", "motion": "bends As₂O₇ groups"}, {"frequency_cm-1": 361, "symmetry": "Au (∥ b)", "relative_intensity": 25, "raman_active": false, "kinetic_energy": "O 89%", "motion": "bends As₂O₇ groups"}, {"frequency_cm-1": 394, "symmetry": "Bu (⊥ b)", "relative_intensity": 51, "raman_active": false, "kinetic_energy": "O 88%", "motion": "bends As₂O₇ groups"}, {"frequency_cm-1": 413, "symmetry": "Bg", "relative_intensity": null, "raman_active": true, "kinetic_energy": "O 86%", "motion": "bends As₂O₇ groups"}, {"frequency_cm-1": 457, "symmetry": "Au (∥ b)", "relative_intensity": 9, "raman_active": false, "kinetic_energy": "O 95%", "motion": "bends As₂O₇ groups"}, {"frequency_cm-1": 472, "symmetry": "Ag", "relative_intensity": null, "raman_active": true, "kinetic_energy": "O 62%, As 37%", "motion": "bends As₂O₇ groups"}, {"frequency_cm-1": 784, "symmetry": "Bu (⊥ b)", "relative_intensity": 40, "raman_active": false, "kinetic_energy": "O 95%", "motion": "stretches As–O"}, {"frequency_cm-1": 818, "symmetry": "Au (∥ b)", "relative_intensity": 87, "raman_active": false, "kinetic_energy": "O 79%, As 21%", "motion": "stretches As–O antisymmetrically"}, {"frequency_cm-1": 823, "symmetry": "Bu (⊥ b)", "relative_intensity": 100, "raman_active": false, "kinetic_energy": "O 78%, As 22%", "motion": "stretches As–O antisymmetrically"}, {"frequency_cm-1": 845, "symmetry": "Ag", "relative_intensity": null, "raman_active": true, "kinetic_energy": "O 94%", "motion": "stretches As–O symmetrically"}, {"frequency_cm-1": 854, "symmetry": "Ag", "relative_intensity": null, "raman_active": true, "kinetic_energy": "O 84%, As 16%", "motion": "stretches As–O antisymmetrically"}, {"frequency_cm-1": 858, "symmetry": "Bg", "relative_intensity": null, "raman_active": true, "kinetic_energy": "O 80%, As 20%", "motion": "stretches As–O antisymmetrically"}, {"frequency_cm-1": 957, "symmetry": "Bu (⊥ b)", "relative_intensity": 59, "raman_active": false, "kinetic_energy": "O 97%", "motion": "stretches As–O antisymmetrically"}]}}, "structure": {"cell": {"a": 6.78, "b": 8.774, "c": 4.822, "beta": 102.72}, "sites": [["Mn", "4g", 0, 0.3069, 0], ["As", "4i", 0.2308, 0, 0.4055], ["O", "2c", 0, 0, 0.5], ["O", "4i", 0.3949, 0, 0.7213], ["O", "8j", 0.2346, 0.1592, 0.2149]], "relaxed_in": "r²SCAN+U (U = 1.7 eV on Mn)", "starting_structure": "a measured one from the Crystallography Open Database"}, "ground_state": {"method": "r²SCAN+U", "program": "dft", "energy_above_hull_meV_per_atom": 0, "magnetic_order": "antiferromagnetic"}, "notes_on_the_results": {"notes": ["The second strongest line, at 818 cm⁻¹, is 87% as strong as the strongest, so a small error could make them change places. No line or strength counts as a value, since the structure is unstable.", "The Born charges, as means over directions and each element's atoms, are 2.52 for Mn, 3.93 for As and −1.84 for O. A line's dipole needn't follow from the mean Born charges, since their principal values run from −4.56 to −1.00 for O.", "An imaginary frequency means that in r²SCAN+U the crystal would distort along that vibration. Moving the atoms along the vibration at 64i cm⁻¹ would lower the space group to C2.", "The remaining notes are on the crystal's structure and ground state.", "In rougher runs, whose k-points may differ, another magnetic order has nearly the lowest one's energy, and a gap in r²SCAN+U that is about 0.3 eV narrower."]}, "run_times": {"this_property": ["r²SCAN+U finite-difference Γ-point phonons with their ground state (22 atoms, 63 k-points, spin-polarised): 16 min on 16 vCPUs (AMD EPYC).", "r²SCAN+U single point with Berry-phase polarisation, 21 runs (22 atoms, 108 k-points, spin-polarised): 99 s to 4.3 min each on 16 vCPUs (AMD EPYC), summing to 66 min.", "HSE06 single point (22 atoms, 18 k-points, spin-polarised): 48 s on 16 vCPUs (AMD EPYC).", "HSE06 DFPT permittivity and Born charges with their ground state (22 atoms, 18 k-points, spin-polarised): 14 min on 32 vCPUs (AMD EPYC).", "Together these used 30 vCPU-hours."]}}